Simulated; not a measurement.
{"formula": "Mg3MnPt4", "space_group": "Pmma", "property": "magnetic ground state among collinear orders", "method": {"name": "r²SCAN", "program": "dft", "known_error": "On metals of V to Ni other than oxides and halides in our tests, it told rightly whether a magnet has a net moment or is an antiferromagnet in 82 of 96, made strong magnets' net moments 14% too large on average, and gave moments to 13 of 22 that have no magnetic order. Its competing phases and elements may have used any of our builds. Put on one zero, their energies agreed within 0.13 meV per atom in nine of ten, but about one magnetic run in fifty ended in another state."}, "notes": ["The moments are spins alone, and a site's is that within a sphere whose radius is about 0.4 of its atom's shortest bond.", "The values with spin–orbit coupling rest on a further run, with no atom moved and the spins started along c. All the others leave it out.", "Plain r²SCAN's moments in the antiferromagnetic metals that we tested were about right where the measured ones are large, but 1 to 2 μB too high where those are about 2 μB or less. Plain r²SCAN also gives moments, small or large, to many metals that have no magnetic order."], "caution": "Some of these results are doubtful; see the notes after them.", "values": {"magnetic_order": "antiferromagnetic", "kind_of_order_is_decided_in_this_method": true, "net_moment_μB_per_formula_unit": 0.0, "site_moments_μB": {"Mn": [4.09, -4.09]}, "with_spin_orbit": {"sizes_of_spin_moments_μB": {"Mn": 4.07}}, "without_it_on_the_same_k_points": {"sizes_of_spin_moments_μB": {"Mn": 4.09}}, "list_of_orders": [{"order": "the ground state's order (spins opposed in all of the Mn–Mn pairs at 4.55 Å and none at 5.93 Å)", "energy_meV_per_magnetic_atom": -54}, {"order": "spins opposed in half of the Mn–Mn pairs at 4.55 Å and all at 5.93 Å", "energy_meV_per_magnetic_atom": -51}, {"order": "spins opposed in all of the Mn–Mn pairs at 4.55 Å and all at 5.93 Å", "energy_meV_per_magnetic_atom": -30}, {"order": "spins opposed in half of the Mn–Mn pairs at 4.55 Å and none at 5.93 Å", "energy_meV_per_magnetic_atom": -25}, {"order": "parallel spins", "energy_meV_per_magnetic_atom": 0}]}, "structure": {"cell": {"a": 9.084, "b": 5.93, "c": 4.556}, "sites": [["Mg", "2a", 0, 0, 0], ["Mg", "2e", 0.25, 0, 0.4658], ["Mg", "2f", 0.25, 0.5, 0.463], ["Mn", "2b", 0, 0.5, 0], ["Pt", "4h", 0, 0.2535, 0.5], ["Pt", "4k", 0.25, 0.2536, 0.9615]], "relaxed_in": "r²SCAN", "starting_structure": "a calculated one from the Alexandria database"}, "ground_state": {"method": "r²SCAN", "program": "dft", "energy_above_hull_meV_per_atom": 40}, "notes_on_the_results": {"notes": ["By their coarse meshes of k-points, the list's energies can be several meV off.", "Spins are opposed in all of the Mn–Mn pairs at 4.55 Å and in none at 5.93 Å.", "This is the lowest state found from 20 collinear starts. The list's distances and energies, per Mn, are from rougher runs with fewer k-points, on one structure close to the final one. With the two compared states relaxed and with the full k-points, this state lies 56 meV per Mn below parallel spins. The list leaves out further states, from −20 up."]}}